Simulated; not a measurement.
{"formula": "Ba8Pd3Cu", "space_group": "R-3m", "property": "magnetic ground state among collinear orders", "method": {"name": "r²SCAN+rVV10", "program": "dft", "known_error": "On metals with no moment on V to Ni or in an f shell in our tests, it told rightly whether a magnet has a net moment or is an antiferromagnet in 4 of 7, gave moments to 7 of 18 that have no magnetic order, and made weak magnets' moments several times too large. Its competing phases and elements may have used any of our builds. Put on one zero, their energies agreed within 0.13 meV per atom in nine of ten, but about one magnetic run in fifty ended in another state."}, "notes": ["The moments are spins alone, and a site's is that within a sphere whose radius is about 0.4 of its atom's shortest bond.", "The polarisation is averaged over about 0.1 eV.", "r²SCAN+rVV10 can give a metal moments that are too large, or that the real one lacks, and can choose the wrong order."], "caution": "Some of these results are doubtful; see the notes after them.", "values": {"magnetic_order": "ferromagnetic", "kind_of_order_is_decided_in_this_method": false, "net_moment_μB_per_formula_unit": 0.81, "magnetisation_T": 0.018, "site_moments_μB": {"Cu": -0.03}, "spin_polarisation_at_fermi_level_percent": 33, "list_of_orders": [{"order": "parallel spins", "energy_meV_per_magnetic_atom": 0}, {"order": "no moments", "energy_meV_per_magnetic_atom": 63}]}, "structure": {"cell": {"a": 9.217, "c": 21.769}, "sites": [["Ba", "6c", 0, 0, 0.2458], ["Ba", "18h", 0.1636, 0.8364, 0.0879], ["Pd", "9d", 0.5, 0, 0.5], ["Cu", "3b", 0, 0, 0.5]], "relaxed_in": "r²SCAN+rVV10", "starting_structure": "a calculated one from the Alexandria database"}, "ground_state": {"method": "r²SCAN+rVV10", "program": "dft", "energy_above_hull_meV_per_atom": 27}, "notes_on_the_results": {"notes": ["By their coarse meshes of k-points, the list's energies can be several meV off.", "The magnetic order is undecided, since no order with opposed spins was tried. The values are for parallel spins.", "This is the lowest state found from two collinear starts. The list's distances and energies, per Cu, are from rougher runs with fewer k-points, on the structure relaxed from parallel spins. With the two compared states relaxed and with the full k-points, the best other state lies 46 meV per Cu higher. Most of the moment lies outside the spheres of the atoms that count as magnetic, so these energies aren't couplings between those atoms' spins."]}}